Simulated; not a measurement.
{"formula": "Zn2Sn2As3P", "space_group": "C2", "property": "point defect", "of": {"defect": "O on As's site", "site": ["As", "4c", 0.2499, 0.7416, 0.7769]}, "method": {"name": "r²SCAN+rVV10 supercell at one k-point, searched from several starting structures in PBEsol, corrected for its size, and set against HSE06's band edges", "program": "VASP 6.6.1, with our DFT code for the band edges and the permittivity, and pydefect 0.10.1 for the correction", "known_error": "Twenty donors' levels were 0.15 eV from measured ones on average, but the seven deeper than 0.1 eV were 0.4 off and the worst 1.4; formation energies were 0.5 eV off for Schottky and Frenkel pairs, nearly all in halides, and a like calculation of neutral oxygen vacancies was 0.8 eV off."}, "notes": ["Charges from +1 to −3 were calculated, in a supercell of 48 atoms whose images lie 10.8 Å apart. There, at one mean-value k-point, away from Γ, VASP relaxed 18 defect structures with PBEsol, and then, with r²SCAN+rVV10, the best at each charge that the defect held. A relaxation stops, often at its first step in the second functional, once it is predicted to gain under 4 meV more in the first or 8 meV in the second, and that gain is counted. One that runs out of steps may have up to 50 meV left. The size correction (after Kumagai and Oba) uses a static permittivity of 14.5 to 15.1 by axis. Of two sites it is on the one that is lowest at a charge of +1, by 0.09 eV in PBEsol. Its other charges were started only there, and on another site its levels may differ.", "O₂ is taken as no richer than at 1000 K and 1 bar, and all else is at 0 K.", "Only the nearest neighbours are listed, so longer bonds may be left out."], "caution": "The crystal's structure or ground state is in some doubt; see the notes after the results.", "values": {"host_band_gap_eV": 0.97, "stable_charges": [1, -1], "further_charges_may_be_stable": true, "transition_levels": [{"charges": "+1/-1", "above_valence_band_eV": 0.44, "below_conduction_band_eV": 0.53}], "formation_energy_with_fermi_level_at_valence_band_top_eV": {"+1": 1.68, "0": 2.13, "-1": 2.56, "-2": 4.01, "-3": 5.48}, "formation_energy_with_fermi_level_in_mid_gap_eV": 2.07, "growth_for_these_energies": {"favours_the_defect": "most", "chemical_potentials_from_elements_at_0_K_eV": {"O": -3.36, "As": -0.44}, "in_equilibrium_with": ["elemental Sn", "solid ZnSnAs₂ from the Materials Project", "solid Zn₃P₂ from the Materials Project", "solid Zn₃(PO₄)₂ from the Materials Project"]}, "capture_of_a_carrier": {"charge_before": 1, "captures": "electron", "zero_phonon_line_eV": 0.52, "relaxation_energy_eV": 0.24, "mean_phonon_energy_meV": 17, "huang_rhys_factor": 13.6, "classical_barrier_to_nonradiative_capture_eV": 0.08, "emission_peak_if_radiative_eV": 0.28, "emission_width_at_300_K_eV": 0.27}}, "structure": {"cell": {"a": 12.968, "b": 5.792, "c": 5.775, "beta": 116.44}, "sites": [["Zn", "4c", 0.1206, 0, 0.8604], ["Sn", "4c", 0.1244, 0.4877, 0.3776], ["As", "2a", 0, 0.7662, 0], ["As", "4c", 0.2499, 0.7416, 0.7769], ["P", "2b", 0, 0.2252, 0.5]], "relaxed_in": "r²SCAN+rVV10", "starting_structure": "a calculated one from the Open Quantum Materials Database"}, "ground_state": {"method": "r²SCAN+rVV10", "program": "our DFT code", "energy_above_hull_meV_per_atom": 2, "magnetic_order": "none"}, "notes_on_the_results": {"notes": ["Aligned by the mean electrostatic potential, HSE06's valence-band top lies 0.19 eV below r²SCAN+rVV10's, and its conduction-band bottom 0.20 eV above r²SCAN+rVV10's, whose gap is 0.58 eV with the supercell's settings. These values leave out spin–orbit coupling, which narrows the ground state's gap by 0.07 eV. Unless it is said below, a deep level stays put while those edges move, so its depth changes by that edge's shift.", "The level (+1/−1) takes more than one electron at once, but there the charge 0 lies 0.01 eV higher, so near that a negative U isn't shown.", "At a charge of +1, it has 2 Sn at 2.20 Å and 2 Zn at 2.34 Å, where As had 2 Zn at 2.45 Å and 2 Sn at 2.60 Å, and lies 0.3 Å off the site. At a charge of −1, it has 2 Zn at 2.01 to 2.04 Å and 1 Sn at 2.06 Å, where As had 2 Zn at 2.45 Å and 2 Sn at 2.60 Å (of which 1 Sn is now 3.02 Å away), and lies 0.8 Å off the site.", "These energies put the crystal 2 meV per atom above its competing phases of other formulas, which is within the functional's error, so it is taken as level with them, which narrows the chemical potentials' range or fixes them.", "At a charge of +1 the defect can capture an electron from the conduction-band bottom, which frees 0.52 eV. The atoms then move, by 3.2 amu^½ Å in mass-weighted distance, and give 0.24 eV to phonons, so the emission peaks at 0.28 eV. By the forces that set off that motion, the phonons' mean energy is 17 meV, and so the Huang–Rhys factor is 14. That makes the band 0.15 eV wide at half its height in the cold, and 0.27 eV at 300 K. The two states' parabolas cross 0.08 eV up, which is the classical barrier to capture without light. Any error in HSE06's gap passes into these energies. This capture is at the level (+1/0), 0.45 eV above the valence-band top and 0.52 eV below the conduction-band bottom. That isn't among the levels above, since the state at a charge of 0 misses being stable by 0.01 eV where it comes nearest. In that state, with one unpaired electron and 46% of the atoms' spin on one Sn and one O, it has 2 Zn at 2.11 Å and 2 Sn at 2.13 to 2.54 Å, where As had 2 Zn at 2.45 Å and 2 Sn at 2.60 Å, and lies 0.3 Å off the site. Stiff modes rule the phonons' mean energy, so the Huang–Rhys factor is a lower bound. In our tests in GaN, this method's emission peaks were 0.15 to 0.9 eV too low.", "The remaining notes are on the crystal's structure and ground state.", "At its size, the gap in r²SCAN+rVV10 is typically 20 to 40% too narrow, by our tests, and can be under half the real one."]}, "run_times": {"this_property": ["Our DFT code, r²SCAN single point, 2 runs (8 atoms): 11 s (48 k-points) and 22 s (200 k-points) on 4 vCPUs (AMD EPYC).", "Our DFT code, r²SCAN single point with band energies (8 atoms, 135 k-points, bands at 172 k-points): 15 s on 16 vCPUs (AMD EPYC).", "Our DFT code, r²SCAN single point with band energies, 2 runs (8 atoms): 12 s (5×5×5 k-mesh, bands at 4 k-points) and 19 s (135 k-points, bands at 5 k-points) on 4 vCPUs (AMD EPYC).", "Our DFT code, HSE06 single point with band energies (8 atoms, 75 k-points, bands at 3 k-points): 1.9 min on 16 vCPUs (AMD EPYC).", "Our DFT code, r²SCAN DFPT Γ-point phonons, permittivity and Born charges with their ground state (8 atoms, 200 k-points, further k-points of its own for the field's response): 3.7 min on 16 vCPUs (AMD EPYC).", "pydefect, finite-size charge corrections, 20 runs: 2 to 4 s each on 4 vCPUs (AMD EPYC), summing to 55 s.", "Its runs, timed or not, include those on the perfect crystal, and any on an element, but not those behind its hull of competing phases."]}}